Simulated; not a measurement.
{"formula": "Ca3Mn2Si4O14", "space_group": "C2/c", "property": "electronic permittivity and Born charges", "method": {"name": "HSE06 perturbation theory, with the ions held, on the structure from r²SCAN+U (U = 1.7 eV on Mn), in its magnetic order", "program": "dft", "known_error": "In our tests of HSE06 on 15 magnetic insulators, beside four in which it gave no value or didn't finish, the electronic permittivity was typically 6% from the measured one, and no crystal's mean error was much over 10%, except in two compounds of Eu, whose values were 20 and 51% too high."}, "notes": ["The indices and the reflectance, at normal incidence, hold well below the gap and above the vibrations, and the polarisability is by Clausius and Mossotti's relation. A single permittivity is a mean over directions, and the single index and the reflectance follow from the mean electronic permittivity. The principal indices are listed lowest first, and the birefringence is their spread.", "Tensors have x along a and y in the plane of a and b, and a Born tensor is that of the atom at its site's listed position, with a row for each direction of the field. An element's sites are numbered in the structure's order.", "The structure's stability wasn't tested in HSE06.", "The remaining notes are on the crystal's structure and ground state.", "The measured crystal that matches it was made under high pressure, and may be only metastable at normal pressure.", "In our tests on oxides, the gap in r²SCAN with a U missed measured ones by 0.5 eV on average, and was about as often too wide as too narrow.", "r²SCAN+U can choose the wrong magnetic order, or give one to a crystal that really has none."], "caution": "The crystal's structure or ground state is in some doubt; see the notes after the results.", "structure": {"cell": {"a": 16.909, "b": 7.645, "c": 10.04, "beta": 123.01}, "sites": [["Ca", "4e", 0, 0.342, 0.25], ["Ca", "8f", 0.1971, 0.0331, 0.459], ["Mn", "4a", 0, 0, 0], ["Mn", "4e", 0, 0.7859, 0.25], ["Si", "8f", 0.1265, 0.3414, 0.6452], ["Si", "8f", 0.1774, 0.2878, 0.1577], ["O", "8f", 0.0519, 0.4045, 0.6873], ["O", "8f", 0.0659, 0.0385, 0.7177], ["O", "8f", 0.0873, 0.2088, 0.4974], ["O", "8f", 0.1028, 0.1608, 0.0175], ["O", "8f", 0.1666, 0.4903, 0.0924], ["O", "8f", 0.1821, 0.289, 0.321], ["O", "8f", 0.2207, 0.2739, 0.8156]], "relaxed_in": "r²SCAN+U (U = 1.7 eV on Mn)", "starting_structure": "a measured one from the Crystallography Open Database"}, "values": {"electronic_permittivity": 3.15, "refractive_index": 1.77, "principal_refractive_indices": [1.736, 1.764, 1.821], "birefringence": 0.085, "reflectance_below_the_gap": 0.078, "electronic_polarisability_Å3_per_formula_unit": 27.1, "electronic_permittivity_tensor": [[3.1, 0, -0.14], [0, 3.11, 0], [-0.14, 0, 3.23]], "born_charges_e": [{"site": "Ca1", "mean": 2.5, "tensor": [[2.24, 0, -0.1], [0, 2.79, 0], [-0.05, 0, 2.47]]}, {"site": "Ca2", "mean": 2.49, "tensor": [[2.51, 0.17, 0.11], [0.12, 2.32, 0.07], [0.06, 0.11, 2.65]]}, {"site": "Mn1", "mean": 3.18, "tensor": [[2.69, 0.2, -0.79], [-0.01, 2.73, -0.9], [0.09, -0.58, 4.1]]}, {"site": "Mn2", "mean": 3.06, "tensor": [[3.27, 0, -0.66], [0, 3.16, 0], [-1.23, 0, 2.74]]}, {"site": "Si1", "mean": 3.28, "tensor": [[3.52, 0.11, 0.24], [0.71, 3.26, -0.04], [-0.03, 0.3, 3.07]]}, {"site": "Si2", "mean": 3.22, "tensor": [[3.08, -0.02, 0.26], [0.06, 3.42, 0.24], [0.28, 0.36, 3.15]]}, {"site": "O1", "mean": -1.89, "tensor": [[-2.33, -0.23, 0.42], [-0.46, -2.09, 0.18], [0.4, 0.04, -1.24]]}, {"site": "O2", "mean": -2.08, "tensor": [[-1.68, 0.65, 0.39], [0.38, -1.61, -0.37], [0.32, -0.52, -2.95]]}, {"site": "O3", "mean": -1.85, "tensor": [[-1.7, -0.16, 0.08], [-0.23, -1.94, -0.24], [0.08, -0.35, -1.92]]}, {"site": "O4", "mean": -1.91, "tensor": [[-1.8, -0.41, -0.34], [-0.37, -1.82, -0.56], [-0.24, -0.46, -2.12]]}, {"site": "O5", "mean": -1.88, "tensor": [[-1.63, 0.29, 0.07], [0.42, -2.72, 0.08], [0.11, 0.08, -1.3]]}, {"site": "O6", "mean": -1.86, "tensor": [[-1.74, -0.15, 0.17], [-0.1, -1.71, 0.06], [0.17, -0.06, -2.13]]}, {"site": "O7", "mean": -1.87, "tensor": [[-2.32, 0.31, -0.61], [0.15, -1.45, 0.13], [-0.57, 0.1, -1.86]]}]}, "ground_state": {"method": "r²SCAN+U", "program": "dft", "energy_above_hull_meV_per_atom": 7, "magnetic_order": "ferromagnetic", "kind_of_order_is_decided_in_this_method": false}, "notes_on_the_results": {"notes": ["The remaining notes are on the crystal's structure and ground state.", "The magnetic order is undecided, since the lowest states are too close to rank with confidence."]}, "run_times": {"this_property": ["HSE06 single point (46 atoms, 12 k-points, spin-polarised): 9.1 min on 16 vCPUs (AMD EPYC).", "HSE06 DFPT permittivity and Born charges with their ground state (46 atoms, 12 k-points, further k-points of its own for the field's response, spin-polarised): 11 min on 32 vCPUs (AMD EPYC).", "Together these used 8.3 vCPU-hours."]}}